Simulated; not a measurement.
{"formula": "Fe2Mo2O7(SeO3)2·H2O", "space_group": "C2/c", "property": "effective masses", "method": {"name": "r²SCAN+U without spin–orbit coupling or phonons, as the bare bands' conductivity masses, averaged over each edge's carriers at 300 K", "program": "The DFT code and BoltzTraP2 26.3.1"}, "notes": ["A carrier's mass is the harmonic mean over directions.", "The distance to the next band is the least at one k-point, among the states within 0.1 eV of the edge.", "The masses are averaged over magnetic domains.", "The moments are held in their order, which a real crystal may have lost at 300 K. Another order, even of nearly the same energy, can halve or double a heavy mass.", "These masses can depend strongly on the U, and with the same U two codes differed by a quarter in one of our tests. Real carriers in such a crystal may hop as small polarons, which are left out.", "The remaining notes are on the crystal's structure and ground state.", "In our tests on oxides, the gap in r²SCAN with a U missed measured ones by 0.5 eV on average, and was about as often too wide as too narrow.", "r²SCAN+U can choose the wrong magnetic order, or give one to a crystal that really has none."], "caution": "Some of these results are doubtful; see the notes after them.", "values": {"electron_mass_mₑ": 30, "electron_masses_by_direction_mₑ": {"at 17° from a": 26, "along b": 32, "at 17° from the normal to the ab plane": 34}, "electron_density_of_states_mass_mₑ": 12, "effective_density_of_conduction_states_at_300_K_per_cm3": 1e+21, "distance_to_the_next_conduction_band_of_its_spin_eV": 0.0, "hole_mass_mₑ": 14, "hole_masses_by_direction_mₑ": {"at 3° from a": 22, "across that direction": 12}, "hole_density_of_states_mass_mₑ": 12, "effective_density_of_valence_states_at_300_K_per_cm3": 1.1e+21, "distance_to_the_next_valence_band_of_its_spin_eV": 0.0}, "structure": {"cell": {"a": 19.921, "b": 5.473, "c": 13.501, "beta": 132.24}, "sites": [["Fe", "8f", 0.2322, 0.1498, 0.3739], ["Mo", "8f", 0.1045, 0.1411, 0.9126], ["H", "8f", 0.0319, 0.2853, 0.2345], ["Se", "8f", 0.1234, 0.3511, 0.6738], ["O", "4e", 0, 0.1797, 0.25], ["O", "4e", 0, 0.7107, 0.25], ["O", "8f", 0.065, 0.0655, 0.987], ["O", "8f", 0.1322, 0.3903, 0.2517], ["O", "8f", 0.1417, 0.1283, 0.7817], ["O", "8f", 0.1688, 0.4024, 0.9978], ["O", "8f", 0.1891, 0.1083, 0.4769], ["O", "8f", 0.2252, 0.3282, 0.7187]], "relaxed_in": "r²SCAN+U (U = 2.5 eV on Fe and 2.7 eV on Mo)", "starting_structure": "a calculated one from the Materials Project"}, "ground_state": {"method": "r²SCAN+U", "program": "dft", "energy_above_hull_meV_per_atom": 0, "magnetic_order": "antiferromagnetic"}, "notes_on_the_results": {"notes": ["The magnetic cell is twice as large as the crystal's primitive cell. That folds the bands, so the next band can be the same one, brought from another wavevector.", "A check of the slopes at some points suggests that the interpolation makes the electrons about 8% too heavy."], "on_the_method": {"known_error": "We have no test on magnets or on bands as narrow as its electrons' and holes', whose masses depend strongly on the functional and the U, and whose real carriers often hop as small polarons."}}, "run_times": {"this_property": ["r²SCAN+U single point with band energies, 11 runs (88 atoms, 48 k-points, spin-polarised): from 2.4 min (bands at 1 k-point) to 12 min (bands at 103 k-points) on 16 vCPUs (AMD EPYC), summing to 77 min.", "BoltzTraP2, band interpolation and Boltzmann transport (88 atoms, 44 bands, 287 irreducible k-points): 10 s on 4 vCPUs (AMD EPYC).", "Together these used 20 vCPU-hours."]}}